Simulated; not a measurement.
{"fragment": "Al(iPr-amd)(CH3)", "formula": "AlC9H20N2", "abbreviations": {"iPr-amd": "N,N'-diisopropylacetamidinate, C8H17N2"}, "face": "Co(0001)", "about": "Part of a network of reactions for the thermal atomic layer deposition of Co on itself. The slab was cut from the crystal at rev-vdW-DF2's lattice (a = 2.478, c = 4.003 Å), and is 6.0 Å thick, with its lowest 50% of atoms held. It's a magnet in rev-vdW-DF2, with up to 1.7 μB on an atom, and the learned potentials that proposed its structures take no spin. In rev-vdW-DF2's tests of this slab with Cl, CO and an adatom, a finer k-mesh than the energies' moved an energy of adsorption by up to 0.02 eV (1.2%), a wider cell (where the site was the same) by 0.01 eV (0.7%), and more held layers by 0.02 eV (0.9%), where the percentages are of those energies' mean size. r²SCAN+rVV10 makes the clean slab a stronger magnet than rev-vdW-DF2 does (1.80 μB an atom against 1.67), and can stand apart on it: counted from CH₄ and H₂, it puts a C atom 0.67 eV higher, against at most 0.13 on the pure metals without spin.", "method": "Plane-wave PAW DFT. rev-vdW-DF2 made the structures and vibrations, from starts that learned potentials proposed, and r²SCAN+rVV10, optB88-vdW and RPBE are single points on those structures. optB88-vdW is close kin to rev-vdW-DF2, so their agreement shows little, and RPBE has no dispersion, so it binds large fragments too weakly. A star marks what is adsorbed. Each fragment is alone in its cell on a clean face, where a film that grows is crowded and rough. Energies are electronic, with no zero-point energy unless they say so. The slab is Co100, with its lowest 50 atoms held, in a cell of 1.33 nm² by 25 Å, with a dipole correction. Its k-mesh is 2×2 shifted for structures and 2×2 shifted for energies, which are extrapolated from a Gaussian smearing of 0.2 eV. Each energy had a search for lower electronic states. rev-vdW-DF2's also tested for a magnet, and the other methods have spin only where it found one. Free molecules and solids were relaxed in rev-vdW-DF2 too, in cells and meshes of their own, and each method has one cutoff for them and the slab. Atoms count as bonded within 1.22 times the sum of their covalent radii plus 0.1 Å, and hollows of different stacking aren't told apart. Wavenumbers are with the slab held still, so by the reduced mass the stretch of a bond to one of its atoms is too low, by up to about half where that atom is much the lighter.", "search": "The learned potential PET-MAD relaxed 112 starts, which were made by docking it at random sites. It then tried 96 changes to the lowest. Another learned potential relaxed 144 more starts. DFT relaxed 4 of the proposed structures.", "known_errors": ["Against 9 binding energies of H, O and small molecules on Ru, Rh and Ir, derived from measurements, the mean absolute error was 0.33 eV (29% of the mean size) in rev-vdW-DF2, 0.49 (43%) in r²SCAN+rVV10, 0.33 (29%) in optB88-vdW and 0.29 (25%) in RPBE. In rev-vdW-DF2, all of them were too strong. RPBE's error is mostly that of NH₃ and two alkanes, which it binds too weakly or not at all. In rev-vdW-DF2, 7 differences between them of over 0.2 eV (0.61 on average) were 25% off, and 100% had the right sign. So rev-vdW-DF2 missed our pass mark (0.2 eV and 25%, with differences under 50% off and 85% right in sign). Trends between faces are barely tested. No measured case had a halogen, a precursor or a large ligand, or was on Mo or a compound.", "In all 26 whole reactions that were checked against tabulated enthalpies (of metal halides, carbonyls and RuO₄), all four methods put the way from the gaseous precursor to the film too far uphill, by a mean 1.6 to 1.9 eV a molecule (47% to 57% of the mean size). Their spread doesn't show this error, and how it's shared among the steps is unknown.", "A random 75 early fragments were searched again, about three times as hard and from another seed. In rev-vdW-DF2 that found a state over 0.1 eV lower (3% of a mean formation energy) in 6 of them, by at most 0.8 eV. The larger ones among them had had about 50 to 65 starts on PET-MAD, where later ones have 112."], "first_starts_that_became_something_else_on_PET-MAD": {"Al(iPr-amd)* + CH3*": 15, "Al(CH3CH(CH3)NC(CH2)NCH(CH3)CH3)(CH3)* + H*": 6, "Al(iPr-amd)* + CH2* + H*": 2, "Al(CH3CH(CH3)NC(CH2)NCH(CH3)CH3)* + CH3* + H*": 1}, "formation_energy_eV": {"reaction": "Al(solid) + 9 CH4(g) + 2 NH3(g) → Al(iPr-amd)(CH3)* + 11 H2(g)", "rev-vdW-DF2": 4.53, "r²SCAN+rVV10": 5.31, "optB88-vdW": 4.13, "RPBE": 8.37, "range": "4.24 eV, 76% of their mean size (1.18 eV without RPBE)", "signs": "agree"}, "in_rev-vdW-DF2": {"bonded": "Al to 3 Co; N to 1 Co", "bonds_to_the_slab_Å": {"Al1–Co(s)": [2.42, 2.84, 2.86], "N11–Co(s)": [2.23]}, "own_bonds_Å": {"Al1–C2": 1.98, "Al1–C10": 2.43, "C6–C10": 1.5, "Al1–N11": 2.0, "C10–N11": 1.39, "N11–C12": 1.49, "C12–C14": 1.53, "C12–C18": 1.53, "Al1–N22": 1.98, "C10–N22": 1.32, "N22–C23": 1.47, "C23–C25": 1.52, "C23–C29": 1.53}, "bader_charge_e": 0.6, "bader_charges_e": {"Al1": 2.15, "C2": -0.7, "C6": 0.01, "C10": 0.93, "N11": -1.27, "C12": 0.34, "C14": 0.02, "C18": 0.01, "N22": -1.32, "C23": 0.35, "C25": 0.02, "C29": 0.03}, "work_function_eV": {"clean": 5.22, "with_it": 4.02}, "d_band_centre_of_the_bonded_atoms_when_clean_eV": -1.39, "moment_of_the_cell_μB": {"clean": 165.6, "with_it": 164.86}, "largest_move_of_a_slab_atom_Å": 0.21, "wavenumbers_cm-1": "42 53 56 63 84 94 96 111 112 132 141 165 178 193 201 215 231 241 249 265 281 299 318 354 376 396 426 446 487 562 585 613 634 655 668 772 823 856 887 898 913 921 932 976 1004 1046 1093 1106 1110 1134 1147 1161 1169 1255 1280 1281 1311 1335 1342 1344 1353 1363 1367 1390 1396 1401 1404 1408 1421 1425 1433 1445 1446 1449 1454 1518 2788 2823 2870 2880 2914 2934 2936 2949 2967 2970 2989 2995 2997 2997 3010 3012 3021 3028 3035 3035", "poses_and_their_eV_above_it_on_the_structures_mesh": [["Al to 3 Co; N to 1 Co", 0.0], ["Al to 3 Co; C to 1 Co; N to 2 Co; N to 1 Co", 0.27], ["Al to 3 Co; C to 1 Co; N to 1 Co; N to 2 Co", 0.32]], "structure_Å": "Al1 0.00 0.00 2.24; C2 -0.66 -1.41 3.46; H3 -0.52 -1.13 4.52; H4 -1.73 -1.63 3.30; H5 -0.11 -2.35 3.28; C6 1.01 3.60 3.43; H7 2.10 3.69 3.42; H8 0.59 4.33 2.73; H9 0.65 3.85 4.44; C10 0.60 2.21 3.04; N11 -0.61 1.89 2.43; C12 -1.89 2.38 3.02; H13 -2.67 1.99 2.32; C14 -2.15 1.74 4.39; H15 -1.37 2.03 5.11; H16 -2.17 0.64 4.33; H17 -3.12 2.08 4.78; C18 -2.08 3.89 3.09; H19 -3.14 4.13 3.20; H20 -1.72 4.41 2.18; H21 -1.55 4.33 3.95; N22 1.35 1.14 3.14; C23 2.73 1.11 3.66; H24 3.33 1.86 3.11; C25 3.32 -0.27 3.41; H26 2.74 -1.04 3.95; H27 4.36 -0.31 3.74; H28 3.30 -0.53 2.33; C29 2.75 1.42 5.16; H30 3.78 1.36 5.53; H31 2.14 0.69 5.70; H32 2.37 2.43 5.39; Co(s) -1.73 -0.25 -0.01; Co(s) 0.75 -0.26 -0.05; Co(s) -0.50 1.91 0.21"}, "run_times": ["a search for a fragment's poses with the learned potential PET-MAD (132 atoms): 1,527 s on 16 vCPUs (Intel Xeon).", "relaxations with a learned potential, and not DFT (132 atoms): 46 s on one shared H100.", "rev-vdW-DF2 relaxation of a slab, 5 runs (100 to 132 atoms): 225 to 1,715 s each on 16 vCPUs (AMD EPYC).", "rev-vdW-DF2 single point on a slab, with a search for lower electronic states, 3 runs (100 to 132 atoms): 423 to 685 s each on 16 vCPUs (AMD EPYC, Intel Xeon).", "r²SCAN+rVV10 single point on a slab, with a search for lower electronic states, 2 runs (100 to 132 atoms): 836 to 946 s each on 16 vCPUs (AMD EPYC, Intel Xeon).", "optB88-vdW single point on a slab, with a search for lower electronic states, 2 runs (100 to 132 atoms): 289 to 419 s each on 16 vCPUs (AMD EPYC).", "RPBE single point on a slab, with a search for lower electronic states, 2 runs (100 to 132 atoms): 297 to 462 s each on 16 vCPUs (AMD EPYC, Intel Xeon).", "rev-vdW-DF2 force constants of an adsorbate by finite differences in the DFT code, 6 runs (132 atoms): 1,929 to 6,482 s each on 16 vCPUs (AMD EPYC, Intel Xeon)."]}